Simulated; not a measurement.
{"formula": "C20H14O2", "space_group": "P-1", "property": "point defect", "of": {"defect": "O vacancy"}, "method": {"name": "HSE06 supercell at one k-point, with the atoms held where r²SCAN+rVV10 left them after a search in PBEsol, and corrected for its size", "program": "VASP 6.6.1, with our DFT code for the band gap and the permittivities, and pydefect 0.10.1 for the correction", "known_error": "Seven anion vacancies' levels were 0.5 eV from measured ones on average."}, "notes": ["Charges from +2 to −2 were calculated, in a supercell of 108 atoms whose images lie 9.9 Å apart. There, at one mean-value k-point, away from Γ, VASP relaxed eleven defect structures with PBEsol, and then, with r²SCAN+rVV10, the best at each charge that the defect held. A relaxation stops, often at its first step in the second functional, once it is predicted to gain under 4 meV more in the first or 8 meV in the second, and that gain is counted. One that runs out of steps may have up to 50 meV left. The size correction (after Kumagai and Oba) uses a static permittivity of 2.8 to 4.4 by axis.", "Each charge's spin was chosen at a k-point that splits degenerate levels, and in PBEsol unless another came close there, so a higher one may be the true one.", "The remaining notes are on the crystal's structure and ground state.", "In a crystal of molecules, the gap in r²SCAN+rVV10 was typically 35 to 45% narrower than by G₀W₀ in our tests."], "caution": "Some of these results are doubtful; see the notes after them.", "structure": {"cell": {"a": 6.359, "b": 7.184, "c": 8.686, "alpha": 68.93, "beta": 82.37, "gamma": 63.92}, "sites": [["C", "2i", 0.0099, 0.1834, 0.1372], ["C", "2i", 0.0321, 0.2068, 0.2852], ["C", "2i", 0.1636, 0.213, 0.0104], ["C", "2i", 0.2087, 0.262, 0.3074], ["C", "2i", 0.2454, 0.2656, 0.4713], ["C", "2i", 0.3407, 0.2658, 0.0328], ["C", "2i", 0.3538, 0.589, 0.3617], ["C", "2i", 0.363, 0.2909, 0.1799], ["C", "2i", 0.3753, 0.3898, 0.4825], ["C", "2i", 0.4787, 0.6972, 0.3788], ["H", "2i", 0.0836, 0.8211, 0.6144], ["H", "2i", 0.1258, 0.862, 0.878], ["H", "2i", 0.1479, 0.1945, 0.8943], ["H", "2i", 0.2342, 0.6616, 0.2568], ["H", "2i", 0.4621, 0.2867, 0.9354], ["H", "2i", 0.463, 0.8519, 0.2863], ["H", "2i", 0.5051, 0.326, 0.1981], ["O", "2i", 0.1784, 0.1618, 0.5972]], "relaxed_in": "r²SCAN+rVV10", "starting_structure": "a measured one from the Crystallography Open Database"}, "values": {"host_band_gap_eV": 3.58, "stable_charges": [1, 0], "transition_levels": [{"charges": "+1/0", "above_valence_band_eV": 1.29, "below_conduction_band_eV": 2.29}]}, "ground_state": {"method": "r²SCAN+rVV10", "program": "our DFT code", "energy_above_hull_meV_per_atom": 198, "magnetic_order": "none"}, "notes_on_the_results": {"notes": ["VASP then ran HSE06 on three of the defect's structures and on the perfect cell, with the atoms held. Those are the states that were stable in r²SCAN or might become so, and the hybrid hasn't tested any other charge. The valence-band top is the perfect cell's highest level, moved by r²SCAN's step from its k-point to the true top, and the gap of 3.6 eV is HSE06's by our DFT code.", "As the Fermi level rises through the gap, the defect's charge goes from +1 to 0. (+1/0) lies 1.29 eV above the valence-band top and 2.29 eV below the conduction-band bottom. No negative state was found to be stable in the gap (though the crossing (0/−1) lies only 0.03 eV inside the conduction band).", "Counting from the valence-band top, the study from r²SCAN+rVV10's energies, in the same gap, has (+1/0) at 1.19 eV.", "At a charge of 0, with two unpaired electrons and 41% of the atoms' spin on one C, its nearest C (at first 1.23 Å away) moves about 0.25 Å outwards. At a charge of +1, with one unpaired electron and 61% of the atoms' spin on one C, its nearest C (at first 1.23 Å away) moves about 0.3 Å outwards.", "HSE06 often makes so wide a gap too narrow, by a few tenths of an eV or, in the widest, by over 2 eV, so levels may lie further from one edge or both than is given, and one just inside the true gap may be missed.", "The remaining notes are on the crystal's structure and ground state.", "Its volume ends 9% smaller than in the measured structure from which it began. The calculation leaves out thermal and zero-point expansion."]}, "run_times": {"this_property": ["Our DFT code, r²SCAN single point, 2 runs (36 atoms): 6 s (32 k-points) and 9 s (120 k-points) on 16 vCPUs (AMD EPYC).", "Our DFT code, r²SCAN single point with band energies, 4 runs (36 atoms): from 8 s (32 k-points, bands at 38 k-points) to 12 s (32 k-points, bands at 118 k-points) on 16 vCPUs (AMD EPYC), summing to 37 s.", "Our DFT code, HSE06 single point with band energies (36 atoms, 32 k-points, bands at 1 k-point): 3.3 min on 16 vCPUs (AMD EPYC).", "Our DFT code, r²SCAN DFPT Γ-point phonons, permittivity and Born charges with their ground state (36 atoms, 60 k-points, further k-points of its own for the field's response): 89 s on 16 vCPUs (AMD EPYC).", "pydefect, finite-size charge corrections, 14 runs: 2 to 3 s each on 4 vCPUs, summing to 30 s.", "Its runs, timed or not, include those on the perfect crystal, and the semilocal search for the defect's structures."]}}